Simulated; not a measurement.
{"formula": "CaRuP", "space_group": "P4/nmm", "property": "orbital make-up of the electronic states", "method": {"name": "r²SCAN, with Löwdin's projections of the states", "program": "our DFT code", "known_error": "In our tests on 61 crystals, our DFT code and VASP agreed within 0.05 eV on a centre and 1 point on a share nine times in ten, but another choice of orbitals often changes a share by 10 to 60% of itself, and typically moves a centre by 0.1 eV, or by 0.3 for an early metal's d and 0.7 for a metal's p."}, "notes": ["Our DFT code projects the states on free atoms' orbitals, made orthogonal by Löwdin's method, and our own script averages over energy, so counts and shares are approximate.", "A shell's centre is the mean energy of the middle 80% of its filled states, over all its element's atoms, and its marks are the means around their 10% and 90% points. Its count includes its share of the bonds, so a formally empty shell has one too.", "Energies are from the Fermi level, and states are counted down to −12 eV, or −17 for P 3p. A shell may have gaps between its marks, so its centre is a mean and needn't be a level. Weight in a distant band can pull a mark far out, and the centre too.", "Densities of states are of both spins, and are converged to about 5%, except beside narrow peaks and in dips. Those at the Fermi level are averaged over about 0.1 eV, so beside a steep edge they take in its tail.", "The rest of the states lies in shells that aren't named, such as most elements' outer s, or in no orbital, as between the atoms. Most metals' empty p shells aren't projected on, so their neighbours' counts and shares take in part of that weight.", "The empty d shell of Ca is projected on for the shares, and not for the counts.", "The d shell of Ca is wide enough to take in part of the neighbours' states, so its weight at the Fermi level can be too high."], "structure": {"origin_choice": 2, "cell": {"a": 4.069, "c": 6.69}, "sites": [["Ca", "2c", 0.25, 0.25, 0.3334], ["Ru", "2a", 0.75, 0.25, 0], ["P", "2c", 0.25, 0.25, 0.8175]], "relaxed_in": "r²SCAN", "starting_structure": "a calculated one from the Alexandria database"}, "values": {"filled_shells": {"Ru 4d": {"electrons_per_atom": 7.6, "centre_eV": -2.95, "lower_mark_eV": -5.8, "upper_mark_eV": -1.0}, "P 3p": {"electrons_per_atom": 3.9, "centre_eV": -4.6, "lower_mark_eV": -6.1, "upper_mark_eV": -1.6}}, "states_at_the_fermi_level_per_eV_per_atom": 0.68, "mean_states_per_eV_per_atom_in_ranges_from_the_fermi_level": {"−1.5 to 0 eV": 0.55, "−0.3 to 0 eV": 0.64, "0 to 0.3 eV": 0.55, "0 to 1.5 eV": 0.62}, "shares_at_the_fermi_level_percent": {"Ca 3d": 36, "Ru 4d": 29, "P 3p": 11, "the rest": 23}, "states_at_the_fermi_level_per_eV_per_atom_of_its_element": {"Ca 3d": 0.75, "Ru 4d": 0.6, "P 3p": 0.23}}, "ground_state": {"method": "r²SCAN", "program": "our DFT code", "energy_above_hull_meV_per_atom": 65, "magnetic_order": "none"}, "notes_on_the_results": {"notes": ["Within 1.5 eV of the Fermi level the density of states, per eV and atom and averaged over about 0.1 eV, is highest (1.03) at +1.30 eV. Within 1.5 eV of the Fermi level it is lowest (0.36) at −0.45 eV."]}, "run_times": {"this_property": ["Our DFT code, r²SCAN single point with density of states, 2 runs (6 atoms, 486 k-points, 2,560-point k-mesh for the density of states): 23 to 25 s each on 4 vCPUs.", "Of these, the runs added for the analysis of the shells (methods run: r²SCAN) used 92 vCPU-seconds.", "Of these, the runs added for the analysis of the Fermi level (methods run: r²SCAN) used 1.7 vCPU-minutes.", "A calculation may also rest on runs that weren't added for it."]}}